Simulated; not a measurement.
{"formula": "SrCuSF", "space_group": "P4/nmm", "property": "self-trapping of a carrier as a small polaron", "of": {"carrier": "hole"}, "method": {"name": "r²SCAN supercell at one k-point, searched from several distortions in PBEsol, with the carrier's self-interaction avoided by taking its energy from an orbital of the distorted, neutral cell and its forces from a run with a twentieth of it", "program": "VASP 6.6.1, with our DFT code for the permittivities", "known_error": "In 34 cases in oxides and halides, of which only three were free holes, it agreed with measurement on whether a carrier traps itself."}, "notes": ["A starting distortion around a single atom was calculated for Cu, S and F, and for no other element.", "The remaining notes are on the crystal's structure and ground state.", "r²SCAN puts Cu's and Ag's filled d levels too high, so such a compound's gap is typically 0.6 to 1.1 eV too narrow, and can close."], "values": {"trapping_energy_eV": 0.0}, "structure": {"origin_choice": 2, "cell": {"a": 3.935, "c": 8.664}, "sites": [["Sr", "2c", 0.25, 0.25, 0.3308], ["Cu", "2a", 0.75, 0.25, 0], ["S", "2c", 0.25, 0.25, 0.8396], ["F", "2b", 0.75, 0.25, 0.5]], "relaxed_in": "r²SCAN", "starting_structure": "a calculated one from the Materials Project"}, "ground_state": {"method": "r²SCAN", "program": "our DFT code", "energy_above_hull_meV_per_atom": 0, "magnetic_order": "none"}, "notes_on_the_results": {"notes": ["The supercell has 64 atoms, and its images lie 11.1 Å apart. In that cell, at one mean-value k-point, away from Γ, VASP relaxed seven starting distortions with PBEsol, in which none bound the hole, and then the likeliest of them with r²SCAN. In r²SCAN, at that k-point, the undistorted cell's highest filled orbital is 65% on Cu and 34% on S, counting only what lies within spheres about the atoms.", "No self-trapped hole was found. From the likeliest starting structure it spread too far to count as localised in both functionals, even when the forces that it exerts on the atoms were artificially increased. So the trapping energy is given as 0. A large polaron, wider than the cell, isn't ruled out."]}, "run_times": {"this_property": ["Our DFT code, r²SCAN single point (8 atoms, 64 k-points): 7 s on 4 vCPUs (AMD EPYC).", "Our DFT code, r²SCAN DFPT Γ-point phonons, permittivity and Born charges with their ground state (8 atoms, 100 k-points, further k-points of its own for the field's response): 30 s on 16 vCPUs (AMD EPYC)."]}}